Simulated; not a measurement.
{"formula": "TlNpSbO6", "space_group": "Imma", "property": "magnetic ground state among collinear orders", "method": {"name": "r²SCAN", "program": "dft", "known_error": "On compounds of Ce, Yb and the actinides in our tests, it told rightly whether a magnet has a net moment or is an antiferromagnet in 29 of 41, and gave moments to 30 of 43 that have no magnetic order."}, "notes": ["The moments are spins alone, and a site's is that within a sphere whose radius is about 0.4 of its atom's shortest bond.", "A label such as O3 counts that element's sites, in the structure's order.", "The values with spin–orbit coupling rest on a further run, with no atom moved and the spins started along c. All the others leave it out. A small change in an actinide's spin doesn't show that the coupling matters little.", "A partly filled 5f shell has several states in r²SCAN, and a calculation can end in one that is up to 0.1 eV per atom above the lowest, with another gap and another ranking of the magnetic orders.", "The moments on neptunium are the spins alone, without the orbital moment, which opposes the spin and is usually as large or larger. The real moments on neptunium, and their order, may be quite different, or they may vanish.", "r²SCAN puts the filled 5f levels of neptunium too high and the empty ones too low, so the real gap may be much wider than r²SCAN's, as it was by 1.5 to 2 eV in our tests of three dioxides.", "With spin–orbit coupling a gap in r²SCAN is usually too narrow, so it needn't be nearer the real one than the gap without."], "caution": "Some of these results are doubtful; see the notes after them.", "structure": {"cell": {"a": 7.316, "b": 7.82, "c": 10.698}, "sites": [["Tl", "4e", 0, 0.25, 0.5658], ["Np", "4a", 0, 0, 0], ["Sb", "4c", 0.25, 0.25, 0.25], ["O", "4e", 0, 0.25, 0.3173], ["O", "4e", 0, 0.25, 0.934], ["O", "16j", 0.1981, 0.07, 0.1242]], "relaxed_in": "r²SCAN", "starting_structure": "a calculated one from the Alexandria database"}, "values": {"magnetic_order": "antiferromagnetic", "kind_of_order_is_decided_in_this_method": true, "net_moment_μB_per_formula_unit": 0.0, "site_moments_μB": {"Np": [1.02, -1.02], "O3": [0.03, -0.03]}, "with_spin_orbit": {"sizes_of_spin_moments_μB": {"Np": 0.94}}, "without_it_on_the_same_k_points": {"sizes_of_spin_moments_μB": {"Np": 1.02}}, "list_of_orders": [{"order": "the ground state's order (spins opposed in all of the Np–Np pairs at 3.91 Å, all at 6.48 Å and none at 7.32 Å)", "energy_meV_per_magnetic_atom": -9.1}, {"order": "spins opposed in all of the Np–Np pairs at 3.91 Å, half at 6.48 Å and all at 7.32 Å", "energy_meV_per_magnetic_atom": -8.5}, {"order": "spins opposed in all of the Np–Np pairs at 3.91 Å, none at 6.48 Å and none at 7.32 Å", "energy_meV_per_magnetic_atom": -8.0}, {"order": "spins opposed in half of the Np–Np pairs at 3.91 Å, half at 6.48 Å and all at 7.32 Å", "energy_meV_per_magnetic_atom": -4.4}, {"order": "parallel spins", "energy_meV_per_magnetic_atom": 0}]}, "ground_state": {"method": "r²SCAN", "program": "dft", "energy_above_hull_meV_per_atom": 12}, "notes_on_the_results": {"notes": ["By their coarse meshes of k-points, the list's energies can be several meV off.", "Spins are opposed in all of the Np–Np pairs at 3.91 Å. The spins form alternating (011) layers, 3.2 Å apart. The pairs that O bridges at over 140° are Np–O–Np at 3.91 Å (140°), all opposed.", "This is the lowest state found from nine collinear starts. The list's distances and energies, per Np, are from rougher runs with fewer k-points, on the structure relaxed from parallel spins. With the two compared states relaxed and with the full k-points, this state lies 9.1 meV per Np below parallel spins. The list leaves out further states, from −4.4 up."]}}